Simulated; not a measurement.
{"formula": "SrAu2In5", "space_group": "Immm", "property": "relaxed structure and formation energy", "method": {"name": "r²SCAN", "program": "dft", "known_error": "On alloys and other crystals with few anions or none in our tests, it missed measured formation enthalpies by 0.05 eV per atom and volumes by 1.5% on average. Its competing phases and elements may have used any of our builds. Put on one zero, their energies agreed within 0.13 meV per atom in nine of ten, but about one magnetic run in fifty ended in another state."}, "notes": ["A learned potential took the relaxation's first steps, and DFT finished it. No distortion of lower symmetry was looked for, except any that an order of spins or orbitals brings, so the crystal may be unstable against one.", "The values with spin–orbit coupling rest on a further run, with no atom moved. All the others leave it out.", "The hull is built from a list of measured and predicted phases of these elements, in the same method. Most of those were relaxed by a learned potential and then loosely by DFT, which in a few left the potential's cell as it was.", "In our tests the cohesive energies of 22 transition metals missed by 0.4 eV per atom on average, and a compound carries its elements' errors in proportion.", "The states at the Fermi level are averaged over about 0.1 eV.", "A label such as In1 counts that element's sites, in the structure's order.", "The formation energy is relative to fcc Sr (ferromagnetic in r²SCAN, unlike the real metal; the moments lower that metal by about 8 meV per Sr atom), fcc Au and tetragonal In."], "values": {"formation_energy_eV_per_atom": -0.428, "energy_above_hull_meV_per_atom": 42, "cohesive_energy_eV_per_atom": 3.01, "band_gap_eV": 0.0, "states_at_fermi_level_per_eV_per_atom": 0.34, "unenhanced_sommerfeld_coefficient_mJ_per_K2_per_mol_of_atoms": 0.79, "density_g_per_cm3": 8.84, "volume_Å3_per_atom": 24.77, "magnetic_order": "none", "formation_energy_with_spin_orbit_eV_per_atom": -0.438, "band_gap_with_spin_orbit_eV": 0.0, "states_at_fermi_level_with_spin_orbit_per_eV_per_atom": 0.33, "dimensions_of_bonding": 3, "is_polar": false, "nearest_neighbours_Å": {"Au–In": 2.74, "Sr–Au": 3.41}, "neighbours": {"Sr": "4 Au at 3.41 Å and 14 In (8 at 3.74, 2 at 4.12 and 4 at 4.13 Å)", "Au": "7 In (2 at 2.74, 1 at 2.82 and 4 at 2.99 Å) and 2 Sr at 3.41 Å", "In1": "2 Au at 2.82 Å (180° apart), 8 In at 3.15 Å and 2 Sr at 4.12 Å", "In2": "3 Au (1 at 2.74 and 2 at 2.99 Å), 6 In (3 at 3.15, 1 at 3.19 and 2 at 3.29 Å) and 2 Sr at 3.74 Å"}, "lowest_mixture_of_other_formulas": [{"formula": "SrAuIn3", "space_group": "I4mm", "share_of_atoms": 0.625, "formation_energy_eV_per_atom": -0.565, "structure_is_from": "the Materials Project"}, {"formula": "AuIn2", "space_group": "Fm-3m", "share_of_atoms": 0.375, "formation_energy_eV_per_atom": -0.312, "structure_is_from": "the Materials Project"}], "energy_above_that_mixture_meV_per_atom": 42}, "structure": {"cell": {"a": 4.44, "b": 8.246, "c": 10.826}, "sites": [["Sr", "2a", 0, 0, 0], ["Au", "4j", 0.5, 0, 0.2393], ["In", "2d", 0.5, 0, 0.5], ["In", "8l", 0, 0.1908, 0.3529]], "relaxed_in": "r²SCAN", "before_relaxation": {"source": "a calculated one from the Alexandria database", "space_group": "C2/m", "cell": {"a": 11.604, "b": 8.435, "c": 4.498, "beta": 110.49}, "sites": [["Sr", "2a", 0, 0, 0], ["Au", "4i", 0.2362, 0, 0.7122], ["In", "2b", 0, 0.5, 0], ["In", "8j", 0.1483, 0.3088, 0.6604]]}}, "notes_on_the_results": {"notes": ["The crystal's relaxation began in space group C2/m with 8 atoms in the primitive cell, and ended within 0.03 Å of the higher symmetry of space group Immm.", "Another structure of this formula, one from Alexandria in space group C2/m, lies 1 meV per atom above the crystal, which counts as a tie, and has nearly the same volume.", "No moments survive from a start with parallel spins."]}, "run_times": {"relaxation_and_ground_state": ["The learned potential PET-MAD, first guess at the structure, which DFT may not use (8 atoms): 19 s on 4 vCPUs (AMD EPYC).", "r²SCAN single point, 3 runs (8 atoms): from 16 s (45 k-points, spin-polarised) to 24 s (168 k-points, spin-polarised, light settings) on 4 vCPUs (AMD EPYC), summing to 56 s.", "r²SCAN relaxation, 3 runs (8 atoms): from 13 s (224 k-points, 4 steps) to 28 s (480 k-points, 7 steps) on 16 vCPUs (AMD EPYC), summing to 58 s.", "r²SCAN single point with band energies (8 atoms, 288 k-points, bands at 304 k-points): 15 s on 16 vCPUs (AMD EPYC).", "r²SCAN single point with density of states (8 atoms, 96 k-points, 768-point k-mesh for the density of states): 15 s on 16 vCPUs (AMD EPYC).", "r²SCAN+SOC single point with density of states (8 atoms, 96 k-points, 768-point k-mesh for the density of states): 36 s on 16 vCPUs (AMD EPYC).", "Together these used 38 vCPU-minutes."]}}